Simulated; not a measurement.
{"formula": "BaIrF6", "space_group": "R-3", "property": "magnetic ordering temperature, exchange couplings and magnons", "method": {"name": "r²SCAN fit to collinear orders' energies, with a classical Monte Carlo", "program": "The DFT code and UppASD 6.0.2", "known_error": "On insulators in our tests, it came within a quarter of the measured ordering temperature for 8 of 17, and was mostly too high."}, "notes": ["These values belong to the calculated collinear order, which may well not be the real one, and another order would have others.", "The couplings are from the energies of collinear orders, with the relaxed crystal held. 16 runs were made, in cells of up to 32 atoms. The k-meshes have 40 to 100 points.", "The Curie–Weiss temperature is much rougher than an ordering temperature, and can have the wrong sign where couplings compete.", "With the same couplings, quantum spins S would have mean-field and Curie–Weiss temperatures (S + 1)/S times as large as these classical ones.", "The values leave out spin–orbit coupling.", "The remaining notes are on the crystal's structure and ground state.", "With spin–orbit coupling a gap in r²SCAN is usually too narrow, so it needn't be nearer the real one than the gap without.", "The magnetic orders were compared without spin–orbit coupling, which is strong on Ir, and can change which is lowest.", "r²SCAN can choose the wrong magnetic order, or give one to a crystal that really has none."], "caution": "Some of these results are doubtful; see the notes after them.", "structure": {"cell": {"a": 7.387, "c": 7.267}, "sites": [["Ba", "3a", 0, 0, 0], ["Ir", "3b", 0, 0, 0.5], ["F", "18f", 0.068, 0.2318, 0.6664]], "relaxed_in": "r²SCAN", "starting_structure": "a measured one from the Crystallography Open Database"}, "values": {"curie_temperature_K": null}, "ground_state": {"method": "r²SCAN", "program": "dft", "energy_above_hull_meV_per_atom": 0, "magnetic_order": "ferromagnetic", "kind_of_order_is_decided_in_this_method": false}, "notes_on_the_results": {"notes": ["The fit is too poor for any of the figures below to be given as a value. Such a misfit comes from couplings of more than two spins, from orbitals that are filled differently in different orders, or from longer couplings than could be fitted.", "They are fitted to E = −Σ J e·e over pairs of unit vectors, so a positive J favours parallel spins. There are 5 couplings, out to 8.9 Å, which take in those of longer bonds. Of the couplings, 4 are too small to tell from none, and taken as none. The fit misses the energies by 51 meV per spin, where those energies span 150 meV per spin. The spins are Ir 1.0 μB, by the orders' net moments.", "The chief couplings in meV, each with the first atom's number of such neighbours: Ir–Ir −12.1 (2 at 7.27 Å).", "All of one atom's couplings add up to: Ir −24.3 meV.", "Cooled in UppASD, the model ends in a spiral or canted state, 24 meV per spin below this order. In that state the Ir–Ir pairs at 7.27 Å that are parallel in this order have a mean cosine of −1.00. The gain is under twice what the fit misses its own energies by, so it doesn't show which state is really lower.", "In a classical Monte Carlo (UppASD) it is disordered even at a twenty-fifth of the 94 K of mean field, so no ordering temperature or magnons are given. Its couplings of over a twentieth of the strongest join the spins only into chains. The Curie–Weiss temperature is −94 K.", "The remaining notes are on the crystal's structure and ground state.", "Learned potentials relaxed some other structures of this formula and put them higher, and DFT didn't calculate them, so one may still be lower.", "The magnetic order is undecided, since the lowest states are too close to rank with confidence.", "A distortion to a lower symmetry strains the crystal by up to 2.4% and shifts atoms by up to 0.02 Å, which is averaged out in the structure that is given.", "Without a U, the gap in r²SCAN of a compound with moments on an open d shell can be several times too narrow."]}, "run_times": {"this_property": ["r²SCAN single point, 14 runs (spin-polarised): from 8 s (32 atoms, 49 k-points) to 1.8 min (16 atoms, 80 k-points) on 16 vCPUs, summing to 10 min.", "r²SCAN single point, 2 runs (16 atoms, 80 k-points, spin-polarised): 7 to 11 s each on 4 vCPUs (AMD EPYC).", "UppASD, classical Heisenberg Monte Carlo temperature scan with the model's ground state (1 spin and 1 coupling per cell, supercells of some thousands of spins): 17 s on 16 vCPUs (AMD EPYC).", "Together these used 2.8 vCPU-hours."]}}